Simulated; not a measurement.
{"material": "amorphous Si₆₃Zn₁₉Ti₁₈ oxide", "nominal_atomic_percent": {"O": 64.41, "Si": 22.42, "Ti": 6.41, "Zn": 6.76}, "how_its_cells_were_made": "The learned potential PET-MAD-S 1.6 cooled 6 melts of about 100 atoms (starting temperature 3800 to 4200 K) at 84 to 91 K/ps, with its pressure corrected to DFT's, to 45% of their starting temperature, and then to 300 K in a few ps. VASP, in r²SCAN+rVV10 without spin, then relaxed each glass's atoms and volume at 0 K. Springs kept the hot anions from pairing. So fast a quench leaves more disorder than a real glass has, and the composition may really crystallise or unmix.", "cell": "Number 2 of 6. One cell's values scatter about the glass's.", "atoms_in_the_cell": {"O": 64, "Si": 22, "Ti": 7, "Zn": 6}, "structure": {"method": "A learned potential's quench, last relaxed in r²SCAN+rVV10 by our DFT code.", "cubic_cell_side_angstrom": 10.933, "positions_angstrom": {"O": [[8.29, 6.55, 6.22], [6.59, 3.44, 9.76], [7.22, 9.52, 6.47], [8.57, 10.29, 4.21], [3.17, 3.46, 8.52], [5.19, 1.35, 10.51], [9.7, 0.49, 6.23], [2.98, 1.71, 2.81], [2.33, 7.55, 1.64], [2.66, 2.43, 5.95], [0.43, 10.45, 4.46], [6.3, 5.57, 8.17], [7.76, 1.02, 10.59], [8.04, 3.1, 3.67], [9.16, 10.36, 8.54], [1.36, 10.13, 9.47], [2.3, 7.56, 9.8], [6.07, 9.58, 4.02], [6.76, 3.38, 6.23], [6.9, 2.74, 1.29], [4.58, 8.85, 1.98], [1.84, 1.57, 10.45], [6.73, 0.89, 5.19], [9.39, 6.05, 3.89], [6.06, 5.97, 5.38], [3.84, 6.88, 4.27], [0.67, 3.66, 7.53], [10.06, 1.51, 3.79], [10.07, 8.27, 5.0], [5.31, 3.0, 3.34], [6.78, 9.61, 9.78], [2.21, 5.14, 0.46], [4.28, 7.49, 6.79], [9.72, 3.29, 5.68], [10.68, 8.73, 2.34], [3.35, 10.83, 5.62], [8.48, 7.66, 8.69], [6.6, 10.42, 1.47], [0.05, 5.77, 9.67], [2.67, 10.17, 0.79], [4.1, 3.43, 1.03], [3.04, 4.39, 3.16], [8.81, 9.58, 0.52], [1.68, 8.04, 5.63], [0.51, 8.13, 7.95], [10.55, 5.9, 1.43], [4.98, 1.54, 7.02], [9.97, 2.03, 8.19], [2.7, 0.86, 8.05], [0.07, 8.29, 10.7], [6.94, 7.89, 2.17], [0.16, 10.79, 0.75], [2.05, 6.0, 7.45], [2.41, 9.43, 3.36], [6.84, 5.03, 2.59], [1.04, 6.33, 3.57], [7.53, 1.31, 7.63], [8.91, 4.49, 7.79], [6.83, 5.89, 10.78], [4.46, 5.99, 1.49], [10.78, 6.18, 6.24], [10.62, 3.94, 3.24], [4.49, 5.25, 9.93], [3.88, 4.89, 6.11]], "Si": [[9.88, 0.18, 4.67], [1.06, 7.09, 6.8], [3.82, 3.02, 2.64], [10.03, 3.46, 7.26], [2.98, 9.02, 1.89], [9.05, 0.77, 7.68], [10.33, 9.36, 0.9], [3.77, 4.89, 0.44], [6.76, 3.4, 2.74], [1.1, 8.56, 9.39], [6.55, 2.12, 10.76], [6.13, 4.97, 9.64], [9.59, 3.01, 4.08], [1.55, 0.05, 10.87], [6.07, 9.25, 2.43], [6.47, 1.82, 6.5], [4.52, 6.29, 5.67], [7.47, 10.4, 0.09], [7.15, 10.26, 5.03], [10.64, 5.54, 2.98], [3.42, 1.18, 6.65], [9.55, 6.78, 5.32]], "Ti": [[2.84, 6.16, 2.95], [0.61, 8.67, 3.98], [7.77, 9.16, 8.28], [6.32, 6.33, 1.54], [0.84, 6.35, 0.12], [7.14, 5.13, 6.6], [2.54, 4.02, 7.02]], "Zn": [[3.71, 1.81, 9.55], [1.17, 2.0, 8.64], [2.36, 0.42, 3.97], [9.47, 6.12, 8.62], [3.51, 6.68, 8.53], [3.41, 8.96, 5.81]]}}, "density": {"method": "The volume that VASP's r²SCAN+rVV10 gave after the learned potential's quench.", "known_error": "It was 4% from the measured density (root mean square) in 45 oxide glasses and dense films.", "g_per_cm3": 3.01}, "thermal_conductivity": {"method": "Calculated by the harmonic theory of Allen and Feldman, in r²SCAN+rVV10 without spin, by our plane-wave PAW DFT code. That relaxed the cell's atoms again at its volume, to 0.003 eV/Å, and found its force constants by perturbation theory, at 500 eV and Γ. They were interpolated to 4×4×4 wavevectors, with the long-ranged forces of the Born charges. A mode's diffusivity sums its couplings to the others by the heat flux, and we gave that sum's delta function a Gaussian's standard deviation of 1.4 meV, which is four spacings of the lower half of the modes. The modes have Bose–Einstein statistics, and the structure is frozen at every temperature. Anharmonicity, the long free paths of sound waves, any electrons' heat and a film's interfaces are left out.", "known_error": "It usually reads low, and it failed its check on films. For about 55 bulk oxide glasses at room temperature, it gave a median 0.8 of the measured value, and 0.65 to 1.1 for eight in ten. About a quarter of those were measured as diffusivities, which we multiplied by our own heat capacities. For 19 oxide and nitride films the median was 0.8 too, but that range was 0.5 to 1.6, and it predicted the changes between one laboratory's films no better than assuming none. In–Zn and In–Ga–Zn oxides read 0.45 to 0.75, and no oxide of Hf or Zr could be checked. Other temperatures are nearly unchecked, and the cold values can be much lower still, as Si₃N₄'s was at 100 K.", "at_300_k_w_per_m_k": 0.786, "along_x_y_and_z_at_300_k_w_per_m_k": [0.787, 0.788, 0.784], "by_temperature_w_per_m_k": {"100 K": 0.404, "150 K": 0.554, "200 K": 0.657, "250 K": 0.73, "300 K": 0.786, "400 K": 0.865, "500 K": 0.914, "600 K": 0.947}}, "dielectric_response": {"method": "Perturbation theory in r²SCAN+rVV10 by our DFT code, on a shifted 2×2×2 mesh, with the ions' part from the harmonic modes at Γ. One soft mode can dominate that part in a cell.", "known_error": "These weren't themselves checked against measurements. In 356 oxide cells both constants were a median 2% above those of a method in VASP, whose static constant erred by about 25% against measured oxides. That one was 1.6 to 1.8 times too high for five of nine films with much La or Zr, and only 0.4 to 0.6 of the four highest measured constants, those of Nb₂O₅, SrTa₂O₆, LaLuO₃ and a bismuth borate.", "electronic_dielectric_constant": 2.85, "static_dielectric_constant": 7.16, "mean_born_charges_e": {"O": -1.82, "Si": 3.45, "Ti": 3.97, "Zn": 2.13}}, "run_times": ["r²SCAN+rVV10 relaxation, perturbation theory with a field and Allen–Feldman sums in our DFT code (99 atoms): 482 s on 16 vCPUs (AMD EPYC)."]}